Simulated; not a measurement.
{"kind": "a ferroelectric domain wall's energy and its barrier to moving", "material": "ZnO", "phase": "wurtzite (P6₃mc), whose non-polar parent has flat hexagonal layers. That phase is assumed, and needn't be the stable one, nor switch in practice", "condition": "a bulk crystal strained across its polar axis, by +5% in both directions, with c relaxed, as in a film", "wall": "180° wall on (11-20), the armchair inversion boundary", "method": "Plane-wave PAW DFT at 0 K, with no applied field and no zero-point energy, in our DFT code, whose builds are named with the runs below. The main method is r²SCAN+rVV10, on whose forces the structures were relaxed. The periodic cell has 60 sites and two walls, and is 25 Å long. Its first two vectors are the single domain's, and its third was free, under that domain's own stress, so that the energies are enthalpies. The two domains were joined at a plane and relaxed, from 3 starts. The learned potential PET-MAD then relaxed 15 shaken or shifted copies of one wall, and DFT tried 1 of the other forms that it found. The step is a climbing elastic band of 7 images, on which one wall moves by 1.69 Å to its next like place, everywhere at once. PET-MAD relaxed 4 starting paths, and DFT 1 of them, with steps that the potential proposed. All that was done again in r²SCAN and PBEsol, each from its own relaxed crystal. The values in LDA and HSE06 are single points on the main method's structures, stretched to each one's own lattice, which tend to agree better than separate relaxations would. Our DFT code's energies are on a 4×4×1 k-mesh through Γ, where the relaxations had it shifted, at a cutoff of 540 eV (510 in HSE06). Its search for lower electronic states was on for each of those points, which were closed shells, without spin. A real wall moves far more easily, by small nuclei and with the help of heat.", "numerical_checks": "In a few early wurtzites and PbTiO₃, VASP's wall energies and barriers on the same structures lay within 3% of these. In 19 walls a search three times as wide changed no energy by over 0.1%, and lowered no barrier by over 3.4 mJ/m² (7%). In short cells of 17 wurtzites and PbTiO₃ the RPA's wall energies lay 3 to 14% over r²SCAN's, and its barriers within 9%. In AgI, CuI and CuBr its energies were 25 to 290% higher, and its barriers up to 41%. In nine fluorites its energies lay within 3%, but for the Pbca wall's, which were about 10 mJ/m² (35 to 71%) lower, and its barriers were up to 54% higher. In longer cells GaN's values moved by under 1%, and the energy and barrier of PbTiO₃'s 90° wall by 1.5 and 11%.", "series": ["The 180° wall on (11-20), the armchair inversion boundary, in bulk ZnO that is strained across its polar axis, changing the biaxial strain"], "lab_check": "No measured barrier or binding energy was found, nor any directly measured wall energy, so those are unchecked. The main method met five of six marks on walls' structure and gap, which were set beforehand. At GaN's (10-10) wall one domain's Ga layers lie 7.5 pm along c from the other's N layers, against a measured 8 ± 1 (7% less), and the wall expands by 4.7 pm, against 0 ± 4, which is the miss (1.7% of the planes' spacing; Labat et al., doi:10.1021/acsnano.5b03857). That plane is lower than (11-20), as is seen. The gap there is unchanged within 0.4%, where luminescence suggests a fall of 0.55% (arXiv:1607.04036). That met its mark only barely, so small changes of a gap shouldn't be trusted. In GaN with 31% Sc, the steps between facing columns are 2% larger for the metals, and 15% smaller for N, than those imaged in a film that its authors modelled at that share (arXiv:2312.08645).", "wall_energy_mJ_per_m2": {"r²SCAN+rVV10": 129.5, "r²SCAN": 124.3, "PBEsol": 122.4, "LDA": 138.9, "HSE06": 118.7}, "barrier_to_one_step_mJ_per_m2": {"r²SCAN+rVV10": 47.6, "r²SCAN": 52.7, "PBEsol": 54.2, "LDA": 56.6, "HSE06": 57.8}, "agreement": "The methods agree on the sign of the wall's energy, and span 15% of the largest value. The methods agree on the sign of the barrier, and span 18% of the largest value.", "frame": "The wall lies in the xy plane, with the domain A above it and B below, and a step moves it upwards, so that B grows. From the non-polar parent, A's cations are shifted against its anions towards +x, and B's towards −x, and at a 90° wall both towards +z as well. A row is a line of atoms along x.", "in_r²SCAN+rVV10": {"single_domain": {"lattice_Å": {"a": 3.387, "c": 4.867}, "tensile_stress_GPa": {"a": 9.1, "c": 0.0}, "change_of_polarisation_as_the_wall_passes_by_Berry_phases_µC_per_cm2": 122.4}, "expansion_across_the_wall_pm": 4, "offset_of_A's_cation_lattice_from_B's_along_x_and_y_pm": [49, 0], "rows_across_the_wall": {"columns": "element, height above the wall (Å), shift along x (Å) from the middle of its three anions in the basal plane and the two along c", "rows": ["Zn -5.9 -0.426", "Zn -5.9 -0.426", "Zn -4.2 -0.426", "Zn -4.2 -0.426", "Zn -2.5 -0.417", "Zn -2.5 -0.417", "Zn -0.8 -0.301", "Zn -0.8 -0.301", "Zn 0.8 0.301", "Zn 0.8 0.302", "Zn 2.5 0.417", "Zn 2.5 0.417", "Zn 4.2 0.426", "Zn 4.2 0.426", "Zn 5.9 0.426", "Zn 5.9 0.426"]}, "bonds_and_charges": {"about": "An ion's neighbours are the counter-ions within 1.27 times the mean of its three shortest bonds.", "in_a_domain": {"Zn": {"ions_by_number_of_neighbours": {"4": 2}, "shortest_mean_longest_bond_Å": [2.001, 2.003, 2.007], "least_and_most_Bader_charge": [1.29, 1.29]}, "O": {"least_and_most_Bader_charge": [-1.29, -1.29]}}, "within_2.9_Å_of_the_wall": {"Zn": {"ions_by_number_of_neighbours": {"4": 8}, "shortest_mean_longest_bond_Å": [1.98, 2.007, 2.074], "least_and_most_Bader_charge": [1.29, 1.29]}, "O": {"least_and_most_Bader_charge": [-1.3, -1.29]}}, "the_same_at_the_top_of_the_step": {"Zn": {"ions_by_number_of_neighbours": {"4": 6}, "shortest_mean_longest_bond_Å": [1.974, 2.018, 2.23], "least_and_most_Bader_charge": [1.29, 1.3]}, "O": {"least_and_most_Bader_charge": [-1.3, -1.29]}}}, "step": {"wall's_area_in_the_cell_Å2": 28.6, "images'_energies_meV": [0, 28, 67, 83, 85, 82, 63, 26, 0], "share_of_the_step's_dipole_by_formal_charges": [0.0, 0.14, 0.28, 0.39, 0.5, 0.62, 0.74, 0.86, 1.0], "furthest_move": "Zn, by 0.41 Å", "order": "The cell's 2 moving rows go one after another.", "field_that_would_tilt_every_image_below_the_start_to_first_order_MV_per_cm": 6.5}}, "in_r²SCAN": {"lattice_Å": {"a": 3.398, "c": 4.9}, "tensile_stress_GPa": {"a": 9.3, "c": 0.0}, "change_of_polarisation_as_the_wall_passes_by_Berry_phases_µC_per_cm2": 125.0}, "in_PBEsol": {"lattice_Å": {"a": 3.391, "c": 4.91}, "tensile_stress_GPa": {"a": 9.2, "c": 0.0}, "change_of_polarisation_as_the_wall_passes_by_Berry_phases_µC_per_cm2": 127.5}, "band_edges": {"about": "On the k-mesh, with the potentials lined up in the middles of the domains.", "r²SCAN+rVV10": {"gap_of_a_single_domain_eV": 1.252, "gap_of_the_cell_with_walls_eV": 1.248, "shifts_of_its_valence_and_conduction_edges_eV": [0.01, 0.01]}, "HSE06": {"gap_of_a_single_domain_eV": 2.491, "gap_of_the_cell_with_walls_eV": 2.489, "shifts_of_its_valence_and_conduction_edges_eV": [0.01, 0.01]}}, "structure_in_r²SCAN+rVV10": {"about": "The atoms within 5.5 Å of the plane where the domains were joined, in Å.", "cell": [[4.867, 0.0, 0.0], [0.0, 5.867, 0.0], [-0.001, 2.934, 25.492]], "atoms": ["Zn -0.168 1.860 -4.254", "Zn 2.266 3.813 -4.254", "O 0.259 3.816 -4.252", "O 2.692 1.857 -4.252", "Zn -0.163 4.793 -2.556", "Zn 2.270 0.880 -2.556", "O 0.258 0.881 -2.560", "O 2.692 4.792 -2.560", "Zn -0.126 1.868 -0.874", "Zn 2.307 3.804 -0.874", "O 0.233 3.816 -0.866", "O 2.666 1.857 -0.865", "Zn 0.279 4.802 0.881", "Zn 2.712 0.871 0.881", "O -0.080 0.882 0.872", "O 2.353 4.790 0.872", "Zn 0.316 1.860 2.562", "Zn 2.750 3.813 2.562", "O -0.106 3.815 2.566", "O 2.328 1.858 2.567", "Zn 0.320 4.794 4.260", "Zn 2.753 0.879 4.260", "O -0.106 0.882 4.259", "O 2.327 4.791 4.259"]}, "run_times": ["r²SCAN+rVV10 relaxation of the unit cell in our DFT code, with starts or steps proposed by the learned potential PET-MAD, and its Berry phases, 2 runs (4 atoms): 22 to 25 s each on 8 vCPUs (AMD EPYC).", "r²SCAN+rVV10 relaxations and elastic bands of a clean wall in our DFT code, with starts or steps proposed by the learned potential PET-MAD (60 atoms): 476 s on 8 vCPUs (AMD EPYC).", "r²SCAN+rVV10 single points in our DFT code, with a search for lower electronic states (60 atoms): 70 s on 8 vCPUs (AMD EPYC).", "LDA relaxation of the unit cell in our DFT code, with starts or steps proposed by the learned potential PET-MAD, and its Berry phases, 2 runs (4 atoms): 22 to 50 s each on 8 vCPUs (AMD EPYC).", "LDA single points in our DFT code, with a search for lower electronic states (60 atoms): 44 s on 8 vCPUs (AMD EPYC).", "HSE06 relaxation of the unit cell in our DFT code, with starts or steps proposed by the learned potential PET-MAD, 2 runs (4 atoms): 25 to 33 s each on 8 vCPUs (AMD EPYC).", "HSE06 single points in our DFT code, with a search for lower electronic states (60 atoms): 38 s on one H200.", "r²SCAN relaxation of the unit cell in our DFT code, with starts or steps proposed by the learned potential PET-MAD, and its Berry phases, 2 runs (4 atoms): 23 s each on 8 vCPUs (AMD EPYC).", "r²SCAN relaxations and elastic bands of a clean wall in our DFT code, with starts or steps proposed by the learned potential PET-MAD (60 atoms): 398 s on 8 vCPUs (AMD EPYC).", "r²SCAN single points in our DFT code, with a search for lower electronic states (60 atoms): 57 s on 8 vCPUs (AMD EPYC).", "PBEsol relaxation of the unit cell in our DFT code, with starts or steps proposed by the learned potential PET-MAD, and its Berry phases, 2 runs (4 atoms): 19 to 27 s each on 8 vCPUs (AMD EPYC).", "PBEsol relaxations and elastic bands of a clean wall in our DFT code, with starts or steps proposed by the learned potential PET-MAD (60 atoms): 361 s on 8 vCPUs (AMD EPYC).", "PBEsol single points in our DFT code, with a search for lower electronic states (60 atoms): 70 s on 8 vCPUs (AMD EPYC)."]}